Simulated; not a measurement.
{"formula": "La5As4Br", "space_group": "I4/m", "property": "plasma frequency and Fermi velocity", "method": {"name": "r²SCAN+rVV10", "program": "The DFT code and BoltzTraP2 26.3.1", "known_error": "In our tests on 28 metals, its plasma frequencies missed the measured ones by 13% in the median and were mostly too high, most of all in the magnets Fe and FeSn, at 1.7 and 2.6 times the measured."}, "notes": ["BoltzTraP2 interpolated the bands from 112 irreducible k-points. The sums over the Fermi surface are at 300 K, without spin–orbit coupling. The plasma frequency is Drude's, unscreened. All electrons are taken to have one mean free path λ, which isn't calculated. Correlations that make electrons heavier are left out."], "structure": {"cell": {"a": 9.743, "c": 6.153}, "sites": [["La", "2a", 0, 0, 0], ["La", "8h", 0.1875, 0.3952, 0], ["As", "8h", 0.1024, 0.7034, 0], ["Br", "2b", 0, 0, 0.5]], "relaxed_in": "r²SCAN+rVV10", "starting_structure": "a calculated one from the Alexandria database"}, "values": {"plasma_frequency_eV": 3.56, "rms_fermi_velocity_1e5_m_per_s": 6.44, "resistivity_times_mean_free_path_1e-16_ohm_m2": 25.5, "lowest_plasma_frequency_eV": 3.47, "highest_plasma_frequency_eV": 3.73, "resistivity_times_mean_free_path_along_best_axis_1e-16_ohm_m2": 22.7, "resistivity_times_mean_free_path_along_worst_axis_1e-16_ohm_m2": 27.2}, "ground_state": {"method": "r²SCAN+rVV10", "program": "dft", "energy_above_hull_meV_per_atom": 6, "magnetic_order": "none"}, "notes_on_the_results": {"notes": ["The plasma frequency is 3.47 eV in the ab plane and 3.73 along c, with a root mean square of 3.56. On their own k-mesh, these sums have 0.34 states per eV and atom at the Fermi level.", "The resistivity times λ is 27.2 × 10⁻¹⁶ Ω m² in the ab plane and 22.7 along c, with a harmonic mean of 25.5."]}, "run_times": {"this_property": ["r²SCAN+rVV10 single point with band energies, 3 runs (10 atoms, 160 k-points): from 8 s (bands at 42 k-points) to 18 s (bands at 320 k-points) on 16 vCPUs, summing to 42 s.", "BoltzTraP2, band interpolation and Boltzmann transport, 2 runs (10 atoms, 5 bands): 3 s (42 irreducible k-points) and 5 s (112 irreducible k-points) on 4 vCPUs (Intel Xeon).", "Together these used 12 vCPU-minutes."]}}